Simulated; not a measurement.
{"formula": "ErBi2O4Cl", "space_group": "P4/mmm", "property": "self-trapping of a carrier as a small polaron", "of": {"carrier": "hole"}, "method": {"name": "r²SCAN supercell at one k-point, searched from several distortions in PBEsol, with the carrier's self-interaction avoided by taking its energy from an orbital of the distorted, neutral cell and its forces from a run with a twentieth of it, and corrected for the cell's size", "program": "VASP 6.6.1, with our DFT code for the permittivities, and pydefect 0.10.1 for the correction", "known_error": "In 34 cases in oxides and halides, of which only three were free holes, it agreed with measurement on whether a carrier traps itself."}, "notes": ["The values leave out spin–orbit coupling.", "The remaining notes are on the crystal's structure and ground state.", "Er is calculated as trivalent, with its 4f electrons held in the core, so their moment and levels are left out. Its PAW file is pslibrary's, regenerated with an added f projector that was set by agreement with VASP.", "The gap in r²SCAN is typically 20 to 30% too narrow, by our tests.", "With spin–orbit coupling a gap in r²SCAN is usually too narrow, so it needn't be nearer the real one than the gap without.", "The ground state's values with spin–orbit coupling are our DFT code's without it, plus the changes that VASP finds in r²SCAN, since our DFT code can't add it with our PAW files that hold 4f electrons in the core."], "caution": "Some of these results are doubtful; see the notes after them.", "values": {"trapping_energy_eV": null}, "structure": {"cell": {"a": 3.84, "c": 8.956}, "sites": [["Er", "1a", 0, 0, 0], ["Bi", "2h", 0.5, 0.5, 0.2761], ["O", "4i", 0, 0.5, 0.1513], ["Cl", "1b", 0, 0, 0.5]], "relaxed_in": "r²SCAN", "starting_structure": "a measured one from the Crystallography Open Database"}, "ground_state": {"method": "r²SCAN", "program": "our DFT code", "energy_above_hull_meV_per_atom": 0, "magnetic_order_without_4f_moments": "none"}, "notes_on_the_results": {"notes": ["The supercell has 64 atoms, and its images lie 10.9 Å apart. In that cell, at one mean-value k-point, away from Γ, VASP relaxed five starting distortions with PBEsol, and then with r²SCAN the four lowest that stayed localised. In r²SCAN, at that k-point, the undistorted cell's highest filled orbital is 57% on O, 26% on Bi and 16% on Cl, counting only what lies within spheres about the atoms. The hole's level is the energy of the highest filled orbital of the distorted, neutral cell.", "The numbers below aren't settled, and the hole may not be trapped at all, since it is spread over many atoms, and bound only by the correction for the cell's size.", "The hole may trap itself, but gains only 0.12 eV over a free one at the valence-band top, which is within this method's error. Its level lies 0.67 eV above that edge, and the distortion costs 0.55 eV of that. In this small cell the hole is on the verge of spreading out, so these numbers are for the lowest-energy structure in which it stayed localised. The true polaron may be a little wider, with a slightly different energy, and its level's depth is less certain than usual.", "16% of its orbital is on one Bi, with 36% in all on four O nearby. The Bi's 4 bonds to O, of 2.23 Å, shorten by 0.06 Å.", "These energies already include pydefect's correction for the cell's small size, mostly for the ions' polarisation beyond it. It lowers the hole's energy by 0.30 eV and deepens its level by 0.57 eV, but those parts depend on the supercell, and only the totals belong to the crystal. The correction uses a high-frequency permittivity of 4.6 to 5.3 by axis, and a static permittivity of 17 to 27 by axis.", "Other starting structures left the hole on a single O (one with 2 Bi and 2 Er neighbours), 0.06 eV higher (too little to tell which is truly lower), or on a pair of O that were 2.71 Å apart, 0.07 eV higher (too little to tell which is truly lower). Starting from a distortion around Cl didn't leave the hole there in PBEsol. The 4f shell of Er is frozen, so the hole can't go into it here. If it does in the real crystal, it is trapped more deeply.", "Hopping barrier: not settled, since at a hop's midpoint the carrier spreads too far for this cell to show whether it is still bound.", "The remaining notes are on the crystal's structure and ground state.", "The ground state's band edges weren't searched for again with spin–orbit coupling, so its gap with that may be too wide."]}, "run_times": {"this_property": ["Our DFT code, r²SCAN single point, 2 runs (8 atoms): 7 s (72 k-points) and 8 s (294 k-points) on 4 vCPUs (AMD EPYC).", "Our DFT code, r²SCAN DFPT Γ-point phonons, permittivity and Born charges with their ground state (8 atoms, 100 k-points, 400-point k-mesh for the field's response in a reduced basis, 1,176-point k-mesh for the sum of the electric susceptibility): 99 s on 16 vCPUs (AMD EPYC).", "pydefect, finite-size charge corrections, 8 runs: 2 to 5 s each on 4 vCPUs (AMD EPYC), summing to 28 s."]}}